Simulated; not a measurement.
{"formula": "YbTiSbO6", "space_group": "P312", "property": "orbital make-up of the electronic states", "method": {"name": "r²SCAN, with Löwdin's projections of the states", "program": "our DFT code", "known_error": "In our tests on 61 crystals, our DFT code and VASP agreed within 0.05 eV on a centre and 1 point on a share nine times in ten, but another choice of orbitals often changes a share by 10 to 60% of itself, and typically moves a centre by 0.1 eV, or by 0.3 for an early metal's d and 0.7 for a metal's p."}, "notes": ["Our DFT code projects the states on free atoms' orbitals, made orthogonal by Löwdin's method, and our own script averages over energy, so counts and shares are approximate.", "A shell's centre is the mean energy of the middle 80% of its filled states, over all its element's atoms, and its marks are the means around their 10% and 90% points. Its count includes its share of the bonds, so a formally empty shell has one too.", "What a shell has below the lowest energy that is counted, as in the 2s bands of N, O and F, is left out, so its count can be short.", "Energies are from the valence-band top, and states are counted down to −12 eV, or −17 for Sb 5s. A shell may have gaps between its marks, so its centre is a mean and needn't be a level. Weight in a distant band can pull a mark far out, and the centre too.", "The shares of the highest filled and the lowest empty state are means over any states that are degenerate with them. Those within 0.3 eV can differ, since a flatter band nearby can outweigh that state.", "The rest of the states lies in shells that aren't named, such as most elements' outer s, or in no orbital, as between the atoms. Most metals' empty p shells aren't projected on, so their neighbours' counts and shares take in part of that weight.", "The d shell of Yb is wide enough to take in part of the neighbours' states, so its weight in the filled states can be too high.", "These states are calculated without spin–orbit coupling, which would split Sb 5p and Yb 4f.", "The remaining notes are on the crystal's structure and ground state.", "r²SCAN binds trivalent Yb too weakly, by about 0.6 eV for each Yb atom beyond its usual error, and divalent YbCl₂ by 0.4, in our tests against measurement. It also puts Yb's filled 4f levels too high, which narrows the gap of a compound of divalent Yb or closes it.", "Beside the open 4f shell of trivalent Ce, Eu or Yb, the gap in r²SCAN usually opens at the 4f levels, and was 4 to 8 times too narrow in our tests on five oxides.", "With spin–orbit coupling a gap in r²SCAN is usually too narrow, so it needn't be nearer the real one than the gap without.", "r²SCAN can choose the wrong magnetic order, or give one to a crystal that really has none."], "caution": "The crystal's structure or ground state is in some doubt; see the notes after the results.", "values": {"filled_shells": {"Yb 5d": {"electrons_per_atom": 1.0, "centre_eV": -2.79, "lower_mark_eV": -4.8, "upper_mark_eV": -1.0}, "Yb 4f": {"electrons_per_atom": 13.0, "centre_eV": -1.21, "lower_mark_eV": -2.3, "upper_mark_eV": -0.2}, "Ti 3d": {"electrons_per_atom": 1.9, "centre_eV": -2.97, "lower_mark_eV": -4.8, "upper_mark_eV": -1.1}, "Sb 5s": {"electrons_per_atom": 0.7, "centre_eV": -7.47, "lower_mark_eV": -7.6, "upper_mark_eV": -6.4}, "Sb 5p": {"electrons_per_atom": 1.0, "centre_eV": -4.44, "lower_mark_eV": -4.9, "upper_mark_eV": -2.7}, "O 2p": {"electrons_per_atom": 5.0, "centre_eV": -2.13, "lower_mark_eV": -4.7, "upper_mark_eV": -0.4}}, "shares_within_0.3_eV_of_the_valence_band_top_percent": {"O 2p": 50, "Yb 4f": 48, "Ti 3d": 1, "the rest": 1}, "shares_within_0.3_eV_of_the_conduction_band_bottom_percent": {"Yb 4f": 92, "O 2p": 6, "the rest": 1}, "shares_of_the_highest_filled_state_percent": {"Yb 4f": 70, "O 2p": 29, "the rest": 1}, "shares_of_the_lowest_empty_state_percent": {"Yb 4f": 97, "O 2p": 2, "the rest": 1}, "other_spins_edge_below_the_valence_band_top_eV": 0.12, "other_spins_edge_above_the_conduction_band_bottom_eV": 2.26, "top_and_bottom_have_opposite_spins": false}, "structure": {"cell": {"a": 5.163, "c": 4.756}, "sites": [["Yb", "1a", 0, 0, 0], ["Ti", "1d", "1/3", "2/3", 0.5], ["Sb", "1f", "2/3", "1/3", 0.5], ["O", "6l", 0.0021, 0.36, 0.2747]], "relaxed_in": "r²SCAN", "starting_structure": "a guess, made by putting other elements into another crystal's structure, and relaxing or resizing it with learned potentials"}, "ground_state": {"method": "r²SCAN", "program": "our DFT code", "energy_above_hull_meV_per_atom": 33, "magnetic_order": "ferromagnetic", "kind_of_order_is_decided_in_this_method": false}, "notes_on_the_results": {"notes": ["The remaining notes are on the crystal's structure and ground state.", "The magnetic order is undecided, since the lowest states are too close to rank with confidence.", "The gap depends on the order: in r²SCAN and on the same k-points, another state, with opposed spins and no net moment, has a gap that is 0.13 eV wider."]}, "run_times": {"this_property": ["Our DFT code, r²SCAN single point with density of states (9 atoms, 294 k-points, 2,028-point k-mesh for the density of states, spin-polarised): 50 s on 16 vCPUs (Intel Xeon)."]}}